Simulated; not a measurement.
{"material": "amorphous Ge₀.₆Zr₀.₄O₂ on monolayer WS₂", "family": "amorphous insulators on monolayer channels", "design": {"channel": "WS2", "host": "Ge", "guest": "Zr", "share": 0.4, "nitrogen": 0}, "what": "one cell of amorphous Ge₀.₆Zr₀.₄O₂", "formula": "Zr14Ge21O70", "method": "Quenched from the melt with the learned potential PET-MAD, which also gave the vibrations, and relaxed with its cell in r²SCAN (our DFT code). The gap with vibrations is from one snapshot, so its difference from the gap at rest is noisy. A gap is at Γ. It passes over one filled level for every 20 anions, and up to as many empty ones that are spread over fewer than ten atoms. The optical permittivity is from r²SCAN in VASP.", "check_against_measurements": {"summary": "This method failed its check, against 20 barriers for holes by photoemission on MoS₂ and WS₂ of one or more layers. A change of insulator was 1.31 eV off (root mean square), where 0.5 was allowed and predicting no change gives 1.28. The values were 1.0 eV off, and the worst, one each of TiO₂ and ZnO, 2.5 eV. Three changes of channel on silica were 0.95 eV off, against 0.57. Six conduction edges by internal photoemission were from 0.4 eV too low to 1.4 eV too high. These figures are from before hydrogen was tethered to the anions in the melt. The channel's gap, which the barrier for electrons subtracts, is unchecked, as are the density, the permittivity and the bonds.", "properties": {}}, "caveats": ["By our own rule, a cell is partly crystallised if its cations' strongest Bragg peak is over half a perfect crystal's. Glassy ones have 0.15 to 0.4 of it, and some lie between.", "The hybrid's gaps of these glasses can miss those of real films by about 2 eV either way. Silica's is 9.9 eV against a measured 8.9 (Afanas'ev and Stesmans, 2000)."], "quench_ps": 13.8, "partly_crystallised": false, "density_g_cm3": 4.388, "optical_permittivity_zz": 3.36, "gap_ev": {"r2scan": 4.048, "hse06": 5.207, "dielectric_dependent_pbe0": 6.457, "dielectric_dependent_pbe0_with_vibrations": 6.075}, "cations": {"Ge": {"anions_around": 4.238, "median_bond_angstrom": 1.763}, "Zr": {"anions_around": 6.357, "median_bond_angstrom": 2.144}}, "largest_force_left_ev_angstrom": 0.053, "structure_from_learned_potential": {"lattice_angstrom": [[11.432, 0.0, 0.0], [0.0, 11.432, 0.0], [0.0, 0.0, 11.432]], "sites_fractional": [["Ge", 0.8505, 0.2682, 0.3663], ["O", 0.1622, 0.0016, 0.1486], ["Ge", 0.4488, 0.2519, 0.182], ["Zr", 0.7411, 0.8205, 0.4674], ["Ge", 0.0163, 0.836, 0.5725], ["O", 0.2174, 0.0887, 0.3755], ["O", 0.9946, 0.2608, 0.4163], ["Zr", 0.1148, 0.1068, 0.5166], ["Zr", 0.4435, 0.775, 0.5107], ["O", 0.8092, 0.4281, 0.7368], ["Zr", 0.2461, 0.858, 0.7188], ["O", 0.3261, 0.7124, 0.4011], ["O", 0.4546, 0.0913, 0.7684], ["O", 0.4012, 0.8541, 0.826], ["O", 0.0064, 0.6254, 0.7714], ["O", 0.5682, 0.7346, 0.9276], ["O", 0.4234, 0.6613, 0.6486], ["Ge", 0.2764, 0.0389, 0.245], ["O", 0.3375, 0.4952, 0.2839], ["O", 0.9532, 0.1216, 0.6184], ["O", 0.4477, 0.5654, 0.8442], ["Ge", 0.2438, 0.5977, 0.3551], ["O", 0.1652, 0.0039, 0.655], ["Ge", 0.0074, 0.3119, 0.951], ["Ge", 0.1678, 0.904, 0.0301], ["O", 0.1311, 0.2033, 0.7157], ["Zr", 0.5872, 0.6762, 0.7423], ["O", 0.5724, 0.507, 0.2778], ["O", 0.7294, 0.1956, 0.7062], ["O", 0.7818, 0.8415, 0.9664], ["O", 0.1198, 0.3213, 0.0504], ["O", 0.3895, 0.4768, 0.5031], ["O", 0.433, 0.2866, 0.3296], ["O", 0.0557, 0.3946, 0.8285], ["Ge", 0.5115, 0.9598, 0.8209], ["O", 0.6001, 0.4067, 0.4565], ["O", 0.5977, 0.2579, 0.1483], ["Zr", 0.2048, 0.4412, 0.1404], ["Ge", 0.572, 0.5732, 0.134], ["O", 0.0501, 0.8051, 0.0562], ["O", 0.2923, 0.528, 0.9873], ["O", 0.5991, 0.8402, 0.1555], ["Ge", 0.7106, 0.4924, 0.3871], ["Ge", 0.4581, 0.4306, 0.3747], ["O", 0.0291, 0.952, 0.4744], ["Ge", 0.6948, 0.1414, 0.1775], ["O", 0.8215, 0.1651, 0.2602], ["O", 0.7666, 0.2302, 0.4937], ["Ge", 0.6359, 0.8493, 0.0085], ["O", 0.8585, 0.3294, 0.9764], ["O", 0.788, 0.4897, 0.5245], ["O", 0.8945, 0.7426, 0.5418], ["O", 0.151, 0.9541, 0.8841], ["Zr", 0.808, 0.86, 0.7956], ["Zr", 0.6899, 0.3666, 0.6265], ["O", 0.7353, 0.6441, 0.3656], ["O", 0.1844, 0.3004, 0.5287], ["O", 0.711, 0.6403, 0.122], ["O", 0.6184, 0.7388, 0.5693], ["O", 0.1368, 0.5464, 0.4499], ["Zr", 0.3819, 0.7099, 0.9563], ["O", 0.1762, 0.6266, 0.2127], ["O", 0.365, 0.1289, 0.1561], ["O", 0.5668, 0.4664, 0.0238], ["Zr", 0.8866, 0.5605, 0.6638], ["Ge", 0.1232, 0.3515, 0.6794], ["O", 0.761, 0.9743, 0.5543], ["O", 0.448, 0.6553, 0.1147], ["O", 0.0732, 0.5544, 0.0292], ["O", 0.3997, 0.341, 0.8486], ["O", 0.7966, 0.8437, 0.2978], ["Ge", 0.0951, 0.3925, 0.4383], ["O", 0.2314, 0.463, 0.7187], ["Ge", 0.8027, 0.1142, 0.5981], ["Ge", 0.0532, 0.6714, 0.1275], ["O", 0.7682, 0.6867, 0.7469], ["Ge", 0.7933, 0.7065, 0.2337], ["O", 0.3795, 0.9272, 0.2768], ["Ge", 0.5313, 0.925, 0.2632], ["O", 0.1475, 0.766, 0.6056], ["O", 0.9875, 0.1649, 0.9103], ["O", 0.6161, 0.2422, 0.8947], ["Zr", 0.412, 0.4763, 0.6757], ["O", 0.2335, 0.7112, 0.8399], ["O", 0.6008, 0.0596, 0.2676], ["Zr", 0.1395, 0.5645, 0.8538], ["O", 0.8438, 0.0346, 0.8141], ["O", 0.2963, 0.8278, 0.0485], ["O", 0.3717, 0.8962, 0.6], ["O", 0.7522, 0.0917, 0.0478], ["O", 0.6317, 0.8864, 0.7547], ["O", 0.5961, 0.5114, 0.6849], ["O", 0.5679, 0.8536, 0.3936], ["Ge", 0.4266, 0.4453, 0.9616], ["O", 0.9711, 0.884, 0.718], ["O", 0.5125, 0.3077, 0.6602], ["Ge", 0.5038, 0.2346, 0.7961], ["O", 0.8063, 0.4024, 0.3062], ["O", 0.5611, 0.9781, 0.9649], ["O", 0.3727, 0.3562, 0.0938], ["Zr", 0.7831, 0.1848, 0.9039], ["O", 0.9338, 0.6505, 0.2169], ["O", 0.1268, 0.3905, 0.285], ["Zr", 0.0332, 0.0581, 0.7791], ["O", 0.0149, 0.4266, 0.5909]]}, "structure_after_r2scan": {"lattice_angstrom": [[11.433, 0.011, -0.019], [0.011, 11.408, 0.14], [-0.019, 0.14, 11.382]], "sites_fractional": [["Ge", 0.85, 0.266, 0.3664], ["O", 0.1672, 0.0086, 0.1348], ["Ge", 0.4539, 0.2535, 0.1836], ["Zr", 0.7412, 0.8224, 0.4679], ["Ge", 0.0136, 0.8345, 0.5717], ["O", 0.2168, 0.0868, 0.361], ["O", 0.9954, 0.2569, 0.4132], ["Zr", 0.1095, 0.1, 0.4974], ["Zr", 0.4437, 0.7762, 0.5083], ["O", 0.806, 0.4255, 0.7409], ["Zr", 0.2441, 0.8629, 0.7139], ["O", 0.3254, 0.7127, 0.4011], ["O", 0.4475, 0.0933, 0.7692], ["O", 0.396, 0.8563, 0.8255], ["O", 0.0086, 0.6285, 0.763], ["O", 0.5669, 0.7342, 0.9262], ["O", 0.4244, 0.6608, 0.6473], ["Ge", 0.281, 0.0383, 0.2334], ["O", 0.3399, 0.4962, 0.2848], ["O", 0.96, 0.1284, 0.6181], ["O", 0.4463, 0.5664, 0.8443], ["Ge", 0.2458, 0.5957, 0.3575], ["O", 0.166, 0.014, 0.6453], ["Ge", 0.0049, 0.309, 0.9549], ["Ge", 0.1673, 0.9036, 0.0253], ["O", 0.1377, 0.21, 0.751], ["Zr", 0.5881, 0.6739, 0.7435], ["O", 0.5749, 0.5052, 0.2766], ["O", 0.7305, 0.1957, 0.7079], ["O", 0.7802, 0.8445, 0.9567], ["O", 0.1165, 0.3237, 0.0556], ["O", 0.3893, 0.4742, 0.5038], ["O", 0.4358, 0.2847, 0.3316], ["O", 0.0471, 0.3994, 0.8324], ["Ge", 0.5075, 0.9602, 0.8182], ["O", 0.6002, 0.4063, 0.459], ["O", 0.6028, 0.2612, 0.1507], ["Zr", 0.2035, 0.442, 0.1434], ["Ge", 0.5749, 0.5726, 0.1313], ["O", 0.0474, 0.8096, 0.0578], ["O", 0.2904, 0.5288, 0.9876], ["O", 0.6038, 0.8395, 0.1539], ["Ge", 0.7111, 0.4918, 0.3873], ["Ge", 0.4591, 0.429, 0.3757], ["O", 0.0211, 0.9503, 0.4674], ["Ge", 0.6969, 0.1409, 0.1772], ["O", 0.8231, 0.1632, 0.2611], ["O", 0.7675, 0.226, 0.4947], ["Ge", 0.6366, 0.8485, 0.0044], ["O", 0.8551, 0.3247, 0.9804], ["O", 0.7882, 0.488, 0.526], ["O", 0.8934, 0.7405, 0.5416], ["O", 0.1536, 0.9535, 0.8778], ["Zr", 0.8063, 0.865, 0.7845], ["Zr", 0.6877, 0.3651, 0.629], ["O", 0.7335, 0.6447, 0.3658], ["O", 0.1791, 0.2907, 0.5386], ["O", 0.7134, 0.6422, 0.1208], ["O", 0.6199, 0.7384, 0.5691], ["O", 0.1412, 0.5423, 0.4552], ["Zr", 0.3797, 0.7104, 0.9551], ["O", 0.1751, 0.626, 0.2152], ["O", 0.3754, 0.129, 0.1506], ["O", 0.5683, 0.4667, 0.0226], ["Zr", 0.8836, 0.5586, 0.6665], ["Ge", 0.1228, 0.3485, 0.6876], ["O", 0.7704, 0.9689, 0.5692], ["O", 0.4493, 0.6534, 0.113], ["O", 0.0731, 0.5592, 0.0303], ["O", 0.399, 0.342, 0.8523], ["O", 0.7979, 0.845, 0.2987], ["Ge", 0.0952, 0.3898, 0.4453], ["O", 0.2295, 0.4623, 0.7215], ["Ge", 0.8083, 0.1134, 0.6051], ["Ge", 0.0528, 0.6736, 0.1291], ["O", 0.7679, 0.6867, 0.7477], ["Ge", 0.793, 0.7088, 0.2339], ["O", 0.3809, 0.9244, 0.2703], ["Ge", 0.533, 0.9243, 0.2579], ["O", 0.1496, 0.7719, 0.5985], ["O", 0.9835, 0.1612, 0.9181], ["O", 0.6137, 0.2379, 0.8959], ["Zr", 0.4107, 0.4766, 0.6775], ["O", 0.2305, 0.713, 0.8372], ["O", 0.6015, 0.0587, 0.2671], ["Zr", 0.1373, 0.5655, 0.8535], ["O", 0.8468, 0.0371, 0.809], ["O", 0.2922, 0.8227, 0.0496], ["O", 0.3724, 0.8968, 0.5968], ["O", 0.75, 0.0864, 0.0488], ["O", 0.6266, 0.889, 0.7514], ["O", 0.595, 0.5094, 0.6881], ["O", 0.5694, 0.8542, 0.3916], ["Ge", 0.4258, 0.4474, 0.9634], ["O", 0.9739, 0.886, 0.7148], ["O", 0.51, 0.308, 0.6626], ["Ge", 0.499, 0.234, 0.7999], ["O", 0.8072, 0.4027, 0.3075], ["O", 0.5569, 0.9762, 0.9626], ["O", 0.3737, 0.3589, 0.0972], ["Zr", 0.783, 0.1834, 0.9046], ["O", 0.9337, 0.6526, 0.2194], ["O", 0.13, 0.39, 0.292], ["Zr", 0.0384, 0.0657, 0.7798], ["O", 0.0138, 0.4217, 0.5935]]}, "run_times": ["r²SCAN and HSE06 on the channel in our DFT code, 2 runs (3 to 12 atoms): 22 to 28 s each on 16 vCPUs (AMD EPYC, Intel Xeon).", "melt, quench and vibrations of the glass with PET-MAD, 6 runs (105 atoms): 1,312 to 3,438 s each on 4 vCPUs (AMD EPYC, Intel Xeon).", "r²SCAN relaxation of the glass in our DFT code, 6 runs (105 atoms): 125 to 722 s each on 16 vCPUs (AMD EPYC, Intel Xeon).", "levels of the glass in our DFT code, once with HSE06 and twice with dielectric-dependent PBE0, 6 runs (105 atoms): 249 to 643 s each on 16 vCPUs (AMD EPYC, Intel Xeon).", "melt and quench of the film with PET-MAD, 16 runs (132 atoms): 806 to 3,617 s each on 4 vCPUs (AMD EPYC, Intel Xeon).", "relaxation of the sheet on the film with PET-MAD and D3, 16 runs (168 atoms): 382 to 946 s each on 4 vCPUs (AMD EPYC, Intel Xeon).", "r²SCAN+rVV10 relaxation of the stack in our DFT code, 16 runs (168 atoms): 64 to 128 s each on 16 vCPUs (AMD EPYC, Intel Xeon)."]}